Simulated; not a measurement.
{"formula": "Zr3WMn8", "space_group": "P1", "property": "orbital make-up of the electronic states", "method": {"name": "r²SCAN, with Löwdin's projections of the states", "program": "our DFT code", "known_error": "In our tests on 61 crystals, our DFT code and VASP agreed within 0.05 eV on a centre and 1 point on a share nine times in ten, but another choice of orbitals often changes a share by 10 to 60% of itself, and typically moves a centre by 0.1 eV, or by 0.3 for an early metal's d and 0.7 for a metal's p."}, "notes": ["Our DFT code projects the states on free atoms' orbitals, made orthogonal by Löwdin's method, and our own script averages over energy, so counts and shares are approximate.", "A shell's centre is the mean energy of the middle 80% of its filled states, over all its element's atoms, and its marks are the means around their 10% and 90% points. Its count includes its share of the bonds, so a formally empty shell has one too.", "Energies are from the Fermi level, and states are counted down to −12 eV, or −17 for Zr 4d and W 5d. A shell may have gaps between its marks, so its centre is a mean and needn't be a level. Weight in a distant band can pull a mark far out, and the centre too.", "Densities of states are of both spins, and are converged to about 5%, except beside narrow peaks and in dips. Those at the Fermi level are averaged over about 0.1 eV, so beside a steep edge they take in its tail.", "The rest of the states lies in shells that aren't named, such as most elements' outer s, or in no orbital, as between the atoms. Most metals' empty p shells aren't projected on, so their neighbours' counts and shares take in part of that weight.", "These states are calculated without spin–orbit coupling, which would split W 5d.", "The remaining notes are on the crystal's structure and ground state.", "r²SCAN can give a metal moments that are too large, or that the real one lacks, and can choose the wrong order.", "r²SCAN's large moments on Mn made several metals' volumes over 5% too large in our tests."], "caution": "The crystal's structure or ground state is in some doubt; see the notes after the results.", "values": {"filled_shells": {"Zr 4d": {"electrons_per_atom": 3.3, "centre_eV": -1.88, "lower_mark_eV": -4.3, "upper_mark_eV": -0.3}, "W 5d": {"electrons_per_atom": 5.2, "centre_eV": -1.75, "lower_mark_eV": -4.1, "upper_mark_eV": -0.4}, "Mn 3d": {"electrons_per_atom": 5.6, "centre_eV": -2.9, "lower_mark_eV": -4.2, "upper_mark_eV": -0.9}}, "states_at_the_fermi_level_per_eV_per_atom": 0.65, "mean_states_per_eV_per_atom_in_ranges_from_the_fermi_level": {"−1.5 to 0 eV": 1.01, "−0.3 to 0 eV": 0.8, "0 to 0.3 eV": 0.77, "0 to 1.5 eV": 1.08}, "shares_at_the_fermi_level_percent": {"Mn 3d": 45, "Zr 4d": 30, "W 5d": 10, "the rest": 15}, "states_at_the_fermi_level_per_eV_per_atom_of_its_element": {"Zr 4d": 0.77, "W 5d": 0.78, "Mn 3d": 0.44}}, "structure": {"cell": {"a": 5.113, "b": 5.118, "c": 8.282, "alpha": 89.81, "beta": 89.96, "gamma": 60.42}, "sites": [["Zr", "1a", 0, 0, 0], ["Zr", "1a", 0.0021, 0.9975, 0.6227], ["Zr", "1a", 0.6669, 0.6649, 0.1427], ["W", "1a", 0.6601, 0.6636, 0.5024], ["Mn", "1a", 0.0093, 0.5131, 0.8106], ["Mn", "1a", 0.1859, 0.6599, 0.3195], ["Mn", "1a", 0.1883, 0.1537, 0.3212], ["Mn", "1a", 0.3311, 0.3362, 0.5642], ["Mn", "1a", 0.3337, 0.3351, 0.0621], ["Mn", "1a", 0.5156, 0.0087, 0.81], ["Mn", "1a", 0.5275, 0.5249, 0.8074], ["Mn", "1a", 0.703, 0.1468, 0.3189]], "relaxed_in": "r²SCAN", "starting_structure": "a calculated one, made by putting other elements into a structure from the Materials Project or the Crystallography Open Database and relaxing it with the learned potential PET-OMat"}, "ground_state": {"method": "r²SCAN", "program": "our DFT code", "energy_above_hull_meV_per_atom": 79, "magnetic_order": "ferrimagnetic", "kind_of_order_is_decided_in_this_method": false}, "notes_on_the_results": {"notes": ["Within 1.5 eV of the Fermi level the density of states, per eV and atom and averaged over about 0.1 eV, is highest (1.44) at +0.75 eV. Within 1.5 eV of the Fermi level it is lowest (0.63) at +0.05 eV.", "The remaining notes are on the crystal's structure and ground state.", "The crystal's relaxation began in space group P3m1 with 12 atoms in the primitive cell, and didn't keep that symmetry.", "The magnetic order is undecided, since the runs disagree on how the lowest states rank.", "A non-collinear magnetic order, of which none was calculated, is likely to be lower.", "Against the structure on which the magnetic orders were first compared, the lowest one's relaxation strains the crystal by up to 1.4% and shifts atoms by up to 0.18 Å."]}, "run_times": {"this_property": ["Our DFT code, r²SCAN single point with density of states (12 atoms, 320 k-points, 1,800-point k-mesh for the density of states, spin-polarised): 8.5 min on 16 vCPUs (AMD EPYC)."]}}